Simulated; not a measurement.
{"formula": "ZrCrAl4", "space_group": "Pmma", "property": "Bader charges", "method": {"name": "r²SCAN, with Bader's analysis of the density", "program": "our DFT code", "known_error": "In our tests on over 100 crystals, our DFT code's and VASP's mean charges of an element differed by 0.01 e in the median, and by about 0.3 e at most, in perchlorates, where our DFT code's match a calculation with all the electrons."}, "notes": ["Sites are numbered by element in the order of the structure's list, and are given only where an element's atoms differ by 0.05 e or more.", "A Bader charge is not an oxidation state: in a salt it's usually smaller, and in an alloy it also counts how the atoms share the space.", "Our own script averages the atoms' charges, and gives any maximum of the density on a bond between two like atoms of a non-metal or metalloid to those atoms.", "Electrons between the atoms, as in an electride, count as an atom's unless the density has a maximum there.", "The remaining notes are on the crystal's structure and ground state.", "r²SCAN puts the magnetic metals Cr, Fe and Co too low in energy beside many of their compounds, so one that has been made can seem unstable, most of all where that element is among its competing phases.", "r²SCAN can give a metal moments that are too large, or that the real one lacks, and can choose the wrong order."], "structure": {"cell": {"a": 7.658, "b": 3.987, "c": 6.606}, "sites": [["Zr", "2e", 0.25, 0, 0.3681], ["Cr", "2e", 0.25, 0, 0.7845], ["Al", "2a", 0, 0, 0], ["Al", "2f", 0.25, 0.5, 0.0433], ["Al", "4j", 0.0586, 0.5, 0.6842]], "relaxed_in": "r²SCAN", "starting_structure": "a guess, made by putting other elements into a known structure and scaling its cell"}, "values": {"mean_charges_e": {"Zr": 1.22, "Cr": -2.63, "Al": 0.35}, "charges_of_unlike_sites_e": {"Al1": 0.79, "Al2": 0.14, "Al3": 0.24}, "mean_basin_volumes_Å3": {"Zr": 17.2, "Cr": 25.0, "Al": 14.7}}, "ground_state": {"method": "r²SCAN", "program": "our DFT code", "energy_above_hull_meV_per_atom": 245, "magnetic_order": "antiferromagnetic"}, "run_times": {"this_property": ["Our DFT code, r²SCAN single point with Bader charges (24 atoms, 240 k-points, spin-polarised): 84 s on 16 vCPUs (AMD EPYC)."]}}